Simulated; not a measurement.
{"formula": "AgSnO(AsO4)", "space_group": "C2/c", "property": "point defect", "of": {"defect": "Sr on Ag's site"}, "method": {"name": "HSE06 supercell at one k-point, with the atoms held where r²SCAN left them after a search in PBEsol, and corrected for its size", "program": "VASP 6.6.1, with our DFT code for the band gap and the permittivities, and pydefect 0.10.1 for the correction"}, "notes": ["Charges from +1 to −1 were calculated, in a supercell of 80 atoms whose images lie 10.4 Å apart. There, at one mean-value k-point, away from Γ, VASP relaxed ten defect structures with PBEsol, and then, with r²SCAN, the best at each charge that the defect held. A relaxation stops, often at its first step in the second functional, once it is predicted to gain under 4 meV more in the first or 8 meV in the second, and that gain is counted. One that runs out of steps may have up to 50 meV left. The size correction (after Kumagai and Oba) uses a static permittivity of 9.2 to 11.6 by axis.", "Only the nearest neighbours are listed, so longer bonds may be left out.", "A shallow level's depth isn't the hybrid's own, since the model takes its mass and permittivity from the study in r²SCAN.", "The remaining notes are on the crystal's structure and ground state.", "r²SCAN puts Cu's and Ag's filled d levels too high, so such a compound's gap is typically 0.8 to 1.5 eV too narrow, and can close."], "caution": "Some of these results are doubtful; see the notes after them.", "structure": {"cell": {"a": 6.998, "b": 9.05, "c": 7.32, "beta": 114.95}, "sites": [["Ag", "4e", 0, 0.3321, 0.25], ["Sn", "4a", 0, 0, 0], ["As", "4e", 0, 0.6819, 0.25], ["O", "4e", 0, 0.0788, 0.25], ["O", "8f", 0.1032, 0.2114, 0.6235], ["O", "8f", 0.1838, 0.4315, 0.9159]], "relaxed_in": "r²SCAN", "starting_structure": "a calculated one from the Alexandria database"}, "values": {"host_band_gap_eV": 2.3, "stable_charges": [1, 0], "transition_levels": [{"charges": "+1/0", "above_valence_band_eV": 2.25, "below_conduction_band_eV": 0.04, "kind": "shallow donor"}]}, "ground_state": {"method": "r²SCAN", "program": "our DFT code", "energy_above_hull_meV_per_atom": 2, "magnetic_order": "none"}, "notes_on_the_results": {"notes": ["VASP then ran HSE06 on two of the defect's structures and on the perfect cell, with the atoms held. Those are the states that were stable in r²SCAN or might become so, and the hybrid hasn't tested any other charge. The valence-band top is the perfect cell's highest level, moved by r²SCAN's step from its k-point to the true top, and the gap of 2.3 eV is HSE06's by our DFT code. These values leave out spin–orbit coupling, which narrows the ground state's gap by 0.05 eV.", "As the Fermi level rises through the gap, the defect's charge goes from +1 to 0. (+1/0) is shallow: no deeper state of its electron was found, and a hydrogen-like model with a calculated band mass of 0.32 free-electron masses binds it by roughly 0.043 eV. No negative state was found to be stable in the gap.", "Counting from the valence-band top, the study from r²SCAN's energies, in the same gap, has (+1/0) shallow, about 0.043 eV from the conduction-band bottom by a hydrogen-like model.", "At a charge of +1, it has 7 O at 2.36 to 2.64 Å, where Ag had 7 O at 2.29 to 2.74 Å.", "In HSE06 some of the charge is in a band at a charge of 0, so that state is left out.", "At a charge of −1 the extra electrons spread widely from each of the search's usual starting structures that settled in PBEsol, whose conduction band lies too low. So four distorted starting structures were relaxed again at a k-point where that band lies 1.02 eV higher. None gave a settled structure with those electrons localised in the gap. A DX centre isn't ruled out.", "These further numbers aren't settled. A state at a charge of 0 isn't counted, since some of the charge is in a band. If it is counted, then by HSE06's own states, at +1 and 0, (+1/0) lies 0.39 eV inside the conduction band. The energy of so spread an electron depends on the cell. At its one k-point, the perfect crystal's lowest empty level lies 0.59 eV above the conduction-band bottom, and the electron gains up to 0.12 eV by exchange with itself."], "on_the_method": {"known_error": "Twenty donors' levels were 0.13 eV from measured ones on average, but the eight deeper than 0.1 eV were 0.3 off and the worst 1.2."}}, "run_times": {"this_property": ["Our DFT code, r²SCAN single point (16 atoms, 45 k-points): 6 s on 4 vCPUs (AMD EPYC).", "Our DFT code, HSE06 single point with band energies (16 atoms, 84 k-points, bands at 2 k-points): 1.9 min on 16 vCPUs (AMD EPYC).", "Our DFT code, r²SCAN single point with band energies (16 atoms, 100 k-points, bands at 4 k-points): 13 s on 4 vCPUs (AMD EPYC).", "Our DFT code, r²SCAN DFPT Γ-point phonons, permittivity and Born charges with their ground state (16 atoms, 120 k-points, further k-points of its own for the field's response): 1.8 min on 16 vCPUs (AMD EPYC).", "pydefect, finite-size charge corrections, 10 runs: 1 to 3 s each on 4 vCPUs (AMD EPYC), summing to 20 s.", "Its runs, timed or not, include those on the perfect crystal, and the semilocal search for the defect's structures."]}}